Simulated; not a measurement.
{"formula": "Zn2NiIrO6", "space_group": "P2_1/c", "property": "Bader charges", "method": {"name": "r²SCAN+U (U = 2.4 eV on Ni), with Bader's analysis of the density", "program": "our DFT code", "known_error": "In our tests on over 100 crystals, our DFT code's and VASP's mean charges of an element differed by 0.01 e in the median, and by about 0.3 e at most, in perchlorates, where our DFT code's match a calculation with all the electrons."}, "notes": ["Sites are numbered by element in the order of the structure's list, and are given only where an element's atoms differ by 0.05 e or more.", "A Bader charge is not an oxidation state: in a salt it's usually smaller, and in an alloy it also counts how the atoms share the space.", "Our own script averages the atoms' charges, and gives any maximum of the density on a bond between two like atoms of a non-metal or metalloid to those atoms.", "The values leave out spin–orbit coupling.", "The remaining notes are on the crystal's structure and ground state.", "The ground state's band edges weren't searched for again with spin–orbit coupling, so its gap with that may be too wide. The ground state's two gaps alone don't show whether spin–orbit coupling has inverted the bands.", "With spin–orbit coupling a gap in r²SCAN+U is usually too narrow, unless the bands are inverted, so it needn't be nearer the real one than the gap without.", "The magnetic orders were compared without spin–orbit coupling, which is strong on Ir, and can change which is lowest.", "r²SCAN+U can choose the wrong magnetic order, or give one to a crystal that really has none."], "caution": "The crystal's structure or ground state is in some doubt; see the notes after the results.", "structure": {"cell": {"a": 5.161, "b": 5.151, "c": 9.124, "beta": 123.65}, "sites": [["Zn", "4e", 0.2296, 0.0335, 0.7422], ["Ni", "2a", 0, 0, 0], ["Ir", "2d", 0.5, 0, 0.5], ["O", "4e", 0.1426, 0.0894, 0.2603], ["O", "4e", 0.2351, 0.6685, 0.0574], ["O", "4e", 0.418, 0.1839, 0.076]], "relaxed_in": "r²SCAN+U (U = 2.4 eV on Ni)", "starting_structure": "a calculated one from the Materials Project"}, "values": {"mean_charges_e": {"Zn": 1.38, "Ni": 1.39, "Ir": 2.22, "O": -1.06}, "charges_of_unlike_sites_e": {"O1": -1.11, "O2": -1.05, "O3": -1.03}, "mean_basin_volumes_Å3": {"Zn": 9.0, "Ni": 8.6, "Ir": 10.5, "O": 10.6}}, "ground_state": {"method": "r²SCAN+U", "program": "our DFT code", "energy_above_hull_meV_per_atom": 74, "magnetic_order": "antiferromagnetic"}, "notes_on_the_results": {"notes": ["The remaining notes are on the crystal's structure and ground state.", "The crystal has moments on Ir, which has no U, and in our tests on such compounds the gap in r²SCAN+U was typically a third of HSE06's."]}, "run_times": {"this_property": ["Our DFT code, r²SCAN+U single point with Bader charges (40 atoms, 240 k-points, spin-polarised): 3.9 min on 16 vCPUs (AMD EPYC)."]}}